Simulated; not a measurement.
{"material": "an amorphous solid of 13.0% La₂O₃, 24.0% B₂O₃, 10.0% SiO₂, 53.0% MgO by moles", "nominal_atomic_percent": {"B": 14.95, "La": 8.1, "Mg": 16.51, "O": 57.32, "Si": 3.12}, "how_its_cells_were_made": "The learned potential PET-MAD-S 1.6 cooled 6 melts of about 98 atoms (starting temperature 2900 to 4400 K) at 79 to 120 K/ps, with its pressure corrected to DFT's, to 45% of their starting temperature, and then to 300 K in a few ps. VASP, in r²SCAN+rVV10 without spin, then relaxed each glass's atoms and volume at 0 K. Springs kept the hot anions from pairing. So fast a quench leaves more disorder than a real glass has, and the composition may really crystallise or unmix.", "cell": "Number 1 of 6. One cell's values scatter about the glass's.", "atoms_in_the_cell": {"B": 14, "La": 8, "Mg": 16, "O": 55, "Si": 3}, "structure": {"method": "A learned potential's quench, last relaxed in r²SCAN+rVV10 by our DFT code.", "cubic_cell_side_angstrom": 10.482, "positions_angstrom": {"B": [[3.39, 6.32, 9.12], [2.87, 6.49, 3.75], [0.3, 6.81, 1.34], [2.36, 4.17, 4.07], [4.99, 7.24, 6.03], [4.37, 2.85, 0.01], [8.63, 4.6, 4.65], [0.26, 2.63, 7.59], [7.0, 5.86, 2.32], [2.06, 0.12, 5.3], [9.17, 2.1, 0.86], [8.46, 5.96, 8.76], [9.62, 8.08, 8.02], [2.47, 4.16, 8.18]], "La": [[7.42, 1.65, 3.39], [5.7, 8.34, 2.41], [3.78, 1.07, 2.87], [0.34, 5.89, 6.12], [9.78, 10.21, 6.06], [3.21, 1.47, 7.44], [4.82, 9.52, 9.64], [0.93, 9.97, 10.28]], "Mg": [[4.53, 4.24, 2.03], [9.49, 4.85, 2.12], [5.48, 10.06, 5.54], [5.81, 4.32, 4.8], [2.77, 8.49, 4.85], [6.17, 5.74, 10.46], [7.78, 8.67, 10.22], [8.3, 4.01, 7.42], [8.73, 0.7, 8.96], [2.29, 8.45, 7.68], [1.4, 3.1, 1.39], [0.5, 2.83, 4.78], [0.58, 6.22, 9.54], [7.79, 7.33, 5.26], [6.55, 1.89, 10.08], [5.37, 4.84, 7.68]], "O": [[7.81, 2.06, 1.12], [4.24, 9.92, 1.32], [3.15, 5.16, 3.41], [3.54, 0.06, 5.3], [4.59, 5.76, 9.22], [8.67, 7.31, 9.03], [9.58, 9.44, 8.54], [1.96, 4.26, 5.35], [10.02, 7.06, 2.48], [8.87, 8.79, 4.22], [5.98, 8.15, 5.64], [7.35, 6.53, 3.46], [1.95, 3.12, 3.3], [6.26, 3.34, 6.54], [5.52, 3.58, 0.23], [10.08, 3.33, 6.6], [5.49, 0.77, 7.15], [9.58, 5.2, 8.52], [0.51, 7.74, 0.38], [3.66, 3.77, 7.74], [0.51, 7.53, 8.03], [7.83, 5.45, 1.32], [6.05, 7.8, 0.1], [2.25, 5.43, 8.7], [4.49, 1.71, 9.72], [10.39, 1.4, 7.98], [9.93, 3.09, 1.39], [3.04, 7.58, 9.32], [0.62, 5.5, 1.05], [7.22, 5.36, 8.63], [3.27, 3.18, 0.8], [1.46, 1.07, 1.69], [1.54, 9.44, 6.08], [5.27, 5.89, 5.98], [9.89, 4.53, 4.1], [9.72, 1.1, 0.09], [1.41, 3.23, 8.2], [3.72, 7.5, 3.46], [8.45, 5.38, 5.79], [10.01, 1.25, 3.78], [7.58, 2.23, 8.31], [7.62, 3.86, 4.13], [5.63, 5.81, 2.03], [9.11, 7.96, 6.68], [1.49, 1.33, 5.71], [7.02, 10.42, 9.68], [2.6, 10.15, 8.69], [1.75, 6.82, 4.47], [7.68, 1.08, 5.87], [5.15, 2.96, 3.42], [5.82, 0.02, 3.66], [1.75, 10.24, 3.86], [8.05, 8.79, 1.67], [10.39, 9.61, 2.2], [3.78, 7.77, 6.47]], "Si": [[0.59, 0.41, 2.89], [9.24, 8.51, 2.68], [6.72, 1.82, 6.97]]}}, "density": {"method": "The volume that VASP's r²SCAN+rVV10 gave after the learned potential's quench.", "known_error": "It was 4% from the measured density (root mean square) in 45 oxide glasses and dense films.", "g_per_cm3": 3.77}, "thermal_conductivity": {"method": "Calculated by the harmonic theory of Allen and Feldman, in r²SCAN+rVV10 without spin, by our plane-wave PAW DFT code. That relaxed the cell's atoms again at its volume, to 0.003 eV/Å, and found its force constants by perturbation theory, at 500 eV and Γ. They were interpolated to 4×4×4 wavevectors, with the long-ranged forces of the Born charges. A mode's diffusivity sums its couplings to the others by the heat flux, and we gave that sum's delta function a Gaussian's standard deviation of 1.4 meV, which is four spacings of the lower half of the modes. The modes have Bose–Einstein statistics, and the structure is frozen at every temperature. Anharmonicity, the long free paths of sound waves, any electrons' heat and a film's interfaces are left out.", "known_error": "It usually reads low, and it failed its check on films. For about 55 bulk oxide glasses at room temperature, it gave a median 0.8 of the measured value, and 0.65 to 1.1 for eight in ten. About a quarter of those were measured as diffusivities, which we multiplied by our own heat capacities. For 19 oxide and nitride films the median was 0.8 too, but that range was 0.5 to 1.6, and it predicted the changes between one laboratory's films no better than assuming none. In–Zn and In–Ga–Zn oxides read 0.45 to 0.75, and no oxide of Hf or Zr could be checked. Other temperatures are nearly unchecked, and the cold values can be much lower still, as Si₃N₄'s was at 100 K.", "cautions": ["Some of these results are doubtful; see the notes after them."], "at_300_k_w_per_m_k": 0.796, "along_x_y_and_z_at_300_k_w_per_m_k": [0.794, 0.913, 0.68], "by_temperature_w_per_m_k": {"100 K": 0.419, "150 K": 0.578, "200 K": 0.681, "250 K": 0.749, "300 K": 0.796, "400 K": 0.854, "500 K": 0.887, "600 K": 0.909}, "notes_on_the_results": {"cautions": ["In this cell, some interpolated modes away from Γ are imaginary, and are left out.", "In this cell, halving or doubling the Gaussian changes the value at 100 K by 13%."]}}, "dielectric_response": {"method": "Perturbation theory in r²SCAN+rVV10 by our DFT code, on a shifted 2×2×2 mesh, with the ions' part from the harmonic modes at Γ. One soft mode can dominate that part in a cell.", "known_error": "These weren't themselves checked against measurements. In 356 oxide cells both constants were a median 2% above those of a method in VASP, whose static constant erred by about 25% against measured oxides. That one was 1.6 to 1.8 times too high for five of nine films with much La or Zr, and only 0.4 to 0.6 of the four highest measured constants, those of Nb₂O₅, SrTa₂O₆, LaLuO₃ and a bismuth borate.", "electronic_dielectric_constant": 2.99, "static_dielectric_constant": 10.5, "mean_born_charges_e": {"B": 2.12, "La": 3.92, "Mg": 2.05, "O": -1.88, "Si": 3.1}}, "run_times": ["r²SCAN+rVV10 relaxation, perturbation theory with a field and Allen–Feldman sums in our DFT code (96 atoms): 452 s on 16 vCPUs (AMD EPYC)."]}